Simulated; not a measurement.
{"formula": "C12H14N2O2S4", "space_group": "P2_1/c", "property": "electric field gradients and quadrupole couplings", "method": {"name": "r²SCAN+rVV10", "program": "dft", "known_error": "In our tests on 74 crystals, 83 quadrupole couplings of various elements lay typically 10% from the measured ones, and within 25% four times in five, though small ones can be far off."}, "notes": ["The gradients are for atoms at rest. Vzz is the tensor's principal value of largest size. A coupling is the size of eQVzz/h, for the isotope's tabulated quadrupole moment Q (Stone, IAEA, INDC(NDS)-0833, 2021). A site's number counts its element's sites in the structure's order.", "Our tests had no ²H, and no ¹⁴N in a molecule. Where water or a CH₃, NH₃ or NH₄ group turns, a measured coupling is an average, and can be far smaller."], "caution": "Some of these results are doubtful; see the notes after them.", "structure": {"cell": {"a": 13.511, "b": 7.837, "c": 6.993, "beta": 102.59}, "sites": [["C", "4e", 0.0181, 0.0774, 0.2667], ["C", "4e", 0.1228, -0.0021, 0.2932], ["C", "4e", 0.1932, 0.1117, 0.2069], ["C", "4e", 0.3333, 0.5497, 0.6087], ["C", "4e", 0.3626, 0.0745, 0.4189], ["C", "4e", 0.4609, 0.5049, 0.921], ["H", "4e", -0.0139, 0.1097, 0.1136], ["H", "4e", 0.0353, 0.4914, 0.1855], ["H", "4e", 0.021, 0.195, 0.3519], ["H", "4e", 0.1186, 0.627, 0.7219], ["H", "4e", 0.1557, -0.0236, 0.4488], ["H", "4e", 0.167, 0.1232, 0.0485], ["H", "4e", 0.1995, 0.2393, 0.2715], ["O", "4e", 0.3421, 0.157, 0.5528], ["N", "4e", 0.2958, 0.043, 0.2421], ["S", "4e", 0.2731, 0.6068, 0.3887], ["S", "4e", 0.4609, 0.6046, 0.7012]], "relaxed_in": "r²SCAN+rVV10", "starting_structure": "a measured one from the Crystallography Open Database"}, "values": {"sites": {"C1": {"Vzz_1e21_V_per_m2": 0.49, "asymmetry": 0.32}, "C2": {"Vzz_1e21_V_per_m2": 0.74, "asymmetry": 0.87}, "C3": {"Vzz_1e21_V_per_m2": 3.79, "asymmetry": 0.24}, "C4": {"Vzz_1e21_V_per_m2": 2.09, "asymmetry": 0.99}, "C5": {"Vzz_1e21_V_per_m2": 2.73, "asymmetry": 0.72}, "C6": {"Vzz_1e21_V_per_m2": -1.77, "asymmetry": 0.18}, "H1": {"Vzz_1e21_V_per_m2": 2.8, "asymmetry": 0.02, "isotope": "2H", "quadrupole_coupling_size_MHz": 0.193, "highest_NQR_line_MHz": 0.146}, "H2": {"Vzz_1e21_V_per_m2": 2.83, "asymmetry": 0.02, "isotope": "2H", "quadrupole_coupling_size_MHz": 0.195, "highest_NQR_line_MHz": 0.147}, "H3": {"Vzz_1e21_V_per_m2": 2.81, "asymmetry": 0.03, "isotope": "2H", "quadrupole_coupling_size_MHz": 0.194, "highest_NQR_line_MHz": 0.147}, "H4": {"Vzz_1e21_V_per_m2": 2.73, "asymmetry": 0.03, "isotope": "2H", "quadrupole_coupling_size_MHz": 0.189, "highest_NQR_line_MHz": 0.143}, "H5": {"Vzz_1e21_V_per_m2": 2.71, "asymmetry": 0.03, "isotope": "2H", "quadrupole_coupling_size_MHz": 0.187, "highest_NQR_line_MHz": 0.142}, "H6": {"Vzz_1e21_V_per_m2": 2.71, "asymmetry": 0.08, "isotope": "2H", "quadrupole_coupling_size_MHz": 0.187, "highest_NQR_line_MHz": 0.144}, "H7": {"Vzz_1e21_V_per_m2": 2.66, "asymmetry": 0.08, "isotope": "2H", "quadrupole_coupling_size_MHz": 0.184, "highest_NQR_line_MHz": 0.141}, "O": {"Vzz_1e21_V_per_m2": -14.4, "asymmetry": 0.09, "isotope": "17O", "quadrupole_coupling_size_MHz": 8.89, "highest_NQR_line_MHz": 2.66}, "N": {"Vzz_1e21_V_per_m2": -6.21, "asymmetry": 0.15, "Vzz_axis": "at 89° to its shortest bond (to C)", "isotope": "14N", "quadrupole_coupling_size_MHz": 3.07, "highest_NQR_line_MHz": 2.41}, "S1": {"Vzz_1e21_V_per_m2": -21.0, "asymmetry": 0.56, "isotope": "33S", "quadrupole_coupling_size_MHz": 35.2, "highest_NQR_line_MHz": 18.5}, "S2": {"Vzz_1e21_V_per_m2": 18.7, "asymmetry": 0.89, "isotope": "33S", "quadrupole_coupling_size_MHz": 31.4, "highest_NQR_line_MHz": 17.6}}}, "ground_state": {"method": "r²SCAN+rVV10", "program": "dft", "energy_above_hull_meV_per_atom": 174, "magnetic_order": "none"}, "notes_on_the_results": {"notes": ["Among the atoms of N, Vzz lies along 2 different directions.", "By Löwdin's projections, N's p orbital along the axis of Vzz holds 1.48 electrons, and the two across it 1.19 each on average. These counts move charge from anions to cations, so they compare only between sites with like neighbours, and to about 0.03 electron. In our tests such counts followed large changes of a gradient, but not always those of about 10%.", "Where the asymmetry is near 1, Vzz's sign and axis say little.", "The remaining notes are on the crystal's structure and ground state.", "Its volume ends 6% smaller than in the measured structure from which it began. The calculation leaves out thermal and zero-point expansion.", "In our tests on crystals of molecules, so narrow a gap in r²SCAN+rVV10 was typically 25 to 40% narrower than HSE06's, which may itself be too narrow."]}, "run_times": {"this_property": ["r²SCAN+rVV10 single point with electric field gradients (68 atoms, 60 k-points): 15 s on 16 vCPUs (AMD EPYC).", "r²SCAN+rVV10 single point (68 atoms, 60 k-points): 61 s on 16 vCPUs (Intel Xeon).", "Together these used 20 vCPU-minutes."]}}